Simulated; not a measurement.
{"formula": "Ba4SrBi3O12", "space_group": "Im-3m", "property": "plasma frequency and Fermi velocity", "method": {"name": "r²SCAN", "program": "The DFT code and BoltzTraP2 26.3.1", "known_error": "In our tests on 28 metals, its plasma frequencies missed the measured ones by 13% in the median and were mostly too high, most of all in the magnets Fe and FeSn, at 1.7 and 2.6 times the measured."}, "notes": ["BoltzTraP2 interpolated the bands from 72 irreducible k-points. The sums over the Fermi surface are at 300 K, without spin–orbit coupling. The plasma frequency is Drude's, unscreened. All electrons are taken to have one mean free path λ, which isn't calculated. Correlations that make electrons heavier are left out."], "caution": "The crystal's structure or ground state is in some doubt; see the notes after the results.", "structure": {"cell": {"a": 8.73}, "sites": [["Ba", "8c", 0.25, 0.25, 0.25], ["Sr", "2a", 0, 0, 0], ["Bi", "6b", 0, 0.5, 0.5], ["O", "12d", 0.25, 0, 0.5], ["O", "12e", 0.2664, 0, 0]], "relaxed_in": "r²SCAN", "starting_structure": "a calculated one from the Alexandria database"}, "values": {"plasma_frequency_eV": 1.83, "rms_fermi_velocity_1e5_m_per_s": 3.95, "resistivity_times_mean_free_path_1e-16_ohm_m2": 59.6}, "ground_state": {"method": "r²SCAN", "program": "dft", "energy_above_hull_meV_per_atom": 35, "magnetic_order": "none"}, "notes_on_the_results": {"notes": ["On their own k-mesh, these sums have 0.14 states per eV and atom at the Fermi level.", "The remaining notes are on the crystal's structure and ground state.", "The crystal lies 35 meV per atom above another structure of this formula, one built by analogy with a form of Ba₄PbBi₃O₁₂, in space group C2/m.", "The ground state's Fermi level lies about 1.1 eV above a gap of about 1.0 eV, with 1 electron between them for every 20 atoms.", "By the formula's charges, its Bi has a partly filled s shell, so in the real crystal those ions may split into two valences and open a gap. In our tests BaBiO₃, SrBiO₃ and BiO₂ were metals with one Bi site, but had gaps in lower forms with two."]}, "run_times": {"this_property": ["r²SCAN single point with band energies, 3 runs (20 atoms, 6×6×6 k-mesh): from 15 s (bands at 35 k-points) to 34 s (bands at 72 k-points) on 4 vCPUs, summing to 71 s.", "r²SCAN single point with band energies (20 atoms, 6×6×6 k-mesh, bands at 320 k-points): 4 s on one H100 GPU.", "r²SCAN single point with band energies (20 atoms, 6×6×6 k-mesh, bands at 320 k-points): 30 s on 16 vCPUs (Intel Xeon).", "BoltzTraP2, band interpolation and Boltzmann transport, 3 runs (20 atoms, 2 bands): from 3 s (16 irreducible k-points) to 3 s (72 irreducible k-points) on 4 vCPUs (AMD EPYC), summing to 9 s.", "Together these used 13 vCPU-minutes and 4 s of an H100."]}}